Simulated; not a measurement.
{"formula": "GaCrF3", "space_group": "P-1", "property": "magnetocrystalline anisotropy and orbital moments", "method": {"name": "r²SCAN with spin–orbit coupling, in the projected form, by second variation", "program": "dft", "known_error": "Our tests hardly cover such a crystal, and so don't give its error. r²SCAN has no unique form for spins that can tilt. On 60 random magnets with small cells, in the DFT code but with older PAW data and coarser k-meshes, the spin–orbit part in its multicollinear form, which we trust less, differed from the projected form's by a median of 21%, and had the other sign for 6. In the projected form, second variation came within 10% of self-consistent runs for 56 of the 58 of those that had both."}, "notes": ["These values belong to the calculated collinear order, which may well not be the real one, and another order would have others.", "Spin–orbit coupling is added to the collinear state by second variation. In r²SCAN the spin moments within atomic spheres are Cr ±2.84 μB. This calculation leaves out the U, so its moments and gap differ from the ground state's. Without spin–orbit coupling, and on a rough k-mesh, the gap is about 1.5 eV.", "None of the insulators with first-row d³ or high-spin d⁵ ions that we set against measurement had a measured anisotropy over 0.3 meV per magnetic atom. Where the calculated one was larger, PBE and r²SCAN have differed by as much as a factor of two or three.", "The anisotropy is for 0 K, and includes the dipolar energy. We haven't tested the orbital moments against measurements.", "The remaining notes are on the crystal's structure and ground state.", "In our tests on five chlorides and bromides, the gap in r²SCAN with a U was up to 1.5 eV too narrow. We have tested no fluoride, whose gap may be several eV too narrow.", "r²SCAN+U+rVV10 can choose the wrong magnetic order, or give one to a crystal that really has none."], "caution": "Some of these results are doubtful; see the notes after them.", "values": {"anisotropy_constant_MJ_per_m3": 0.56, "anisotropy_energy_meV_per_magnetic_atom": 0.26, "easy_axis": "[1 0.69 0.18]", "hard_axis": "[−0.71 1 0.09]", "direction_is_clear_of_the_known_error": null, "orbital_moments_μB": {"spins along [1 0.69 0.18]": {"Cr": -0.031}, "spins along [0.15 −0.06 1]": {"Cr": -0.011}}}, "structure": {"cell": {"a": 4.451, "b": 5.165, "c": 7.376, "alpha": 97.05, "beta": 103.78, "gamma": 111.83}, "sites": [["Ga", "2i", 0.1889, 0.1917, 0.3938], ["Cr", "2i", 0.3332, 0.6957, 0.0425], ["F", "2i", 0.2995, 0.8808, 0.2783], ["F", "2i", 0.1637, 0.9183, 0.883], ["F", "2i", 0.543, 0.465, 0.1711]], "relaxed_in": "r²SCAN+U+rVV10 (U = 1 eV on Cr)", "starting_structure": "a calculated one from the Alexandria database"}, "ground_state": {"method": "r²SCAN+U+rVV10", "program": "dft", "energy_above_hull_meV_per_atom": 210, "magnetic_order": "antiferromagnetic"}, "notes_on_the_results": {"notes": ["In the calculated order, spins are opposed in all of the Cr–Cr pairs at 2.76 Å and in all at 3.01 Å. The real crystal's pattern can be another.", "These values may be far off, even in sign, since it is an insulator whose Cr has 4 of one spin's d orbitals, and none of the other's, over 80% full.", "The easiest direction comes out as [1 0.69 0.18]. Spins along [0.15 −0.06 1] cost 0.259 meV per magnetic atom more, and along [−0.71 1 0.09], the hardest, 0.291. The barrier between the first two is K = 0.56 MJ/m³, to within about 0.02 from the k-points and their smearing. In our tests on insulators semilocal functionals have missed by as much as this K, so which direction is easiest is in some doubt.", "In meV per magnetic atom, the energy along [0.15 −0.06 1] less that along [1 0.69 0.18] is made of +0.311 from spin–orbit coupling in second variation and −0.052 from the dipolar fields between the atoms (without a sample's shape). Half the change in each element's spin–orbit energy is Ga +0.000, Cr +0.318, F −0.007. That splits what two elements cause together equally between them, and would add up to the first part if second order were exact.", "Orbital moments are means over a site's atoms, projected on orthogonalised (Löwdin) atomic orbitals, in second variation, and positive where parallel to the atom's spin.", "The dipolar part is summed over the spin density of the run without spin–orbit coupling. It leaves out each atom's field on itself, taking an atom to be all the points that lie nearest to it. With touching spheres as the atoms, it would be −0.027 meV per magnetic atom, in place of −0.052.", "In its projected form, r²SCAN sees the spin density only along the direction that is being tested, so a tilt of the spins away from that direction has no exchange field.", "The finest k-mesh has 600 points, with a smearing of 0.05 eV. The directions are compared by their free energies at that smearing. The PAW data and the cutoff, of 627 eV, are the defaults of the DFT code.", "The remaining notes are on the crystal's structure and ground state.", "The crystal's relaxation moved far from the starting structure."]}, "run_times": {"this_property": ["r²SCAN single point (10 atoms, 75 k-points, spin-polarised): 28 s on 4 vCPUs (Intel Xeon).", "NumPy and SciPy, dipolar sum over the spin density: 6 s on 4 vCPUs (Intel Xeon).", "r²SCAN single point with force-theorem magnetic anisotropy, continued from the converged state (10 atoms, 75 k-points, 600-point k-mesh for the non-self-consistent bands, spin-polarised): 4.5 min on 4 vCPUs (Intel Xeon).", "Together these used 20 vCPU-minutes."]}}